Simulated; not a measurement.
{"what": "One Xe atom of 6.8 eV hits bare Pt(111), at 30° from the normal, as an ion from a plasma would", "aimed_at": "point 22 of an evenly scattered sequence, travelling at 34° from the x axis", "series": "Other records change one of the energy, the projectile, the angle, the aim and the surface.", "method": "Born–Oppenheimer dynamics on r²SCAN forces from plane-wave PAW DFT in VASP, at a cutoff of 400 eV, with the PAW files Pt and Xe_GW, the Γ point, Gaussian smearing of 0.2 eV and no dipole correction. Our script moved the atoms by velocity Verlet, with a varying time step. The slab was relaxed in r²SCAN, to forces of 0.02 eV/Å, and starts at rest, with no thermal or zero-point motion. The Xe arrives as a neutral atom with 6.8 eV far from the surface, and stands for an ion that has been neutralised on its way in. The atoms at the slab's back are on weak springs, with friction and a mass of at least 16 daltons, so that they take up the shock as a deep solid would. Atoms over 5.5 Å to the side of the first contact have a weaker friction, which takes up what would have spread sideways, unless the projectile has touched them or they're off their sites. Spin-polarised states are tried as atoms come loose, but only for H and for those with two or more unpaired electrons when free, and not always for fast ones, which can be taken out from 1 Å beyond a bond's length. If a trial's state is lower, and the atom or group that gains the moment is loose, that gets the difference back as motion, having been pulled back by too high a state. Otherwise the difference is lost. Whatever comes clear of the slab is taken out of the cell, and its energy is corrected for the rest of its way by calculating it and the slab apart. The run ends 60 fs after the last atom had 1 eV or was on its way out, or at a limit of time or steps. It goes on for up to 510 fs after the hardest collision while a halogen, or a projectile heavier than He, is driven in and most of the energy is potential, since it may then rebound. If a bond has changed, an atom other than H is over 2 Å from its place, or the slab has gained or lost an atom, it's then relaxed with its back held, which is a sudden quench.", "surface": "The slab was cut from the bulk crystal, with 5 atomic layers. The lowest 2 are held at the bulk's places. For this impact it was repeated sideways, to 2.33 times the area. The cell is Pt₁₄₀, over 187 Å², and 9.0 Å thick. Here only 28 atoms count as its back, and the rest are free.", "known_errors": "This is one trajectory, and no yield or mean. The first collision changes smoothly with the aim and the energy, but what leaves and what damage stays can change wholly with a shift of a few tenths of an Å, as a real surface's vibrations would bring. The surface is undamaged, where one under a plasma is soon disordered. The electrons stay in their ground state, so an ion's neutralisation energy and any heating of the electrons are left out. The usual cells' sizes and frictions were tested with the learned potential NEP89 and a ZBL repulsion, on 780 impacts of Ar at 25 to 75 eV on 13 surfaces, against cells of about 800 to 1,500 atoms, which for the amorphous ones were wider but no deeper. The projectile's fate was the same in 97%, and the energy that it kept differed by a mean 0.4% of the impact's. Where either cell lost an atom off its top, both lost as many in about 70%. The counts of broken bonds differed by 28% of their mean. In r²SCAN this method passed our check against measured scattering and trapping of noble gases on Pt and W, which doesn't test damage or sputtering. For Xe of 4 to 14 eV on Pt(111), the 89 of 96 trajectories that left at the measured angles lost a mean 47% of their energy, against 53% measured at 800 K (Rettner, Barker and Bethune, Phys. Rev. Lett. 67, 2183 (1991), read off a later replot). Their mean error was 11% of the loss, and 34% of its larger changes, of which 94% had the right sign. That met the mark that we had set beforehand. Of He atoms of 8, 15 and 25 eV on W(100), in a narrower cell of 64 atoms with the c(2×2) reconstruction, 0 of 32, 4 of 32, 9 of 32 weren't reflected, which a thin slab and a short run overstate, against 1%, 6%, 20% measured (van Gorkum and Kornelsen, Radiat. Eff. 52, 25 (1980)). That met the mark that we had set beforehand.", "depths": "Depths count down from the host's top, which is the highest atom of its own elements in the slab at rest, outside any loose molecule, and are negative above that. Bonds are judged by distance.", "first_atoms_near_the_line_of_flight_in_r²SCAN": [{"atom": "Pt", "depth_Å": 0.0, "off_the_line_by_Å": 1.38, "bonded_to": "9 Pt", "its_shortest_bond_Å": 2.77, "Bader_charge_e": -0.05}, {"atom": "Pt", "depth_Å": 0.0, "off_the_line_by_Å": 1.86, "bonded_to": "9 Pt", "its_shortest_bond_Å": 2.77, "Bader_charge_e": -0.05}, {"atom": "Pt", "depth_Å": 0.0, "off_the_line_by_Å": 1.26, "bonded_to": "9 Pt", "its_shortest_bond_Å": 2.77, "Bader_charge_e": -0.05}, {"atom": "Pt", "depth_Å": 2.33, "off_the_line_by_Å": 1.26, "bonded_to": "12 Pt", "its_shortest_bond_Å": 2.77, "Bader_charge_e": 0.04}], "outcome_in_r²SCAN": "The Xe is reflected, and keeps 3.36 eV (49.3% of its energy). Nothing else leaves within 399 fs. No bond is left broken or new.", "the_trajectory_in_r²SCAN": {"fs": 399, "steps": 76, "the_projectile's_greatest_depth_Å": -1.84, "its_closest_approaches_Å": {"Pt": 2.14}, "what_came_clear": [{"what": "Xe", "through": "the top", "clear_after_fs": 339, "kinetic_energy_far_away_eV": 3.36, "degrees_from_the_normal": 53, "turned_by_degrees": 97, "cost_of_the_rest_of_its_way_when_taken_out_eV": 0.04}], "greatest_kinetic_energy_of_one_of_the_slab's_atoms_eV": {"Pt": {"in_the_trajectory": 1.81, "from_a_head-on_collision_of_two_free_atoms": 6.54}}, "where_the_energy_is_at_the_end_eV": {"the_motion_of_all_that_left": 3.36, "the_motion_of_all_that_stayed": 1.22, "potential_energy": 1.38, "taken_up_by_friction": 0.82, "lost_by_the_total's_error": 0.02}, "some_steps": {"columns": ["fs", "the projectile's depth, Å", "its kinetic energy, eV", "its nearest atom, Å", "the slab's kinetic energy, eV", "the potential energy, eV"], "rows": [[1.3, -4.28, 6.86, "Pt 4.45", 0.0, -0.06], [24.0, -3.65, 6.91, "Pt 3.77", 0.0, -0.11], [44.4, -3.08, 6.89, "Pt 3.17", 0.0, -0.09], [65.0, -2.52, 6.48, "Pt 2.60", 0.01, 0.31], [87.6, -2.0, 3.72, "Pt 2.16", 0.32, 2.76], [93.2, -1.92, 2.96, "Pt 2.14", 0.7, 3.15], [122.8, -1.86, 2.69, "Pt 2.63", 1.93, 2.16], [152.8, -2.08, 3.03, "Pt 2.70", 1.4, 2.35], [211.7, -2.82, 3.47, "Pt 3.25", 1.16, 2.11], [240.4, -3.22, 3.49, "Pt 3.68", 1.22, 1.99], [269.2, -3.62, 3.47, "Pt 3.91", 1.23, 1.9], [327.0, -4.4, 3.41, "Pt 4.64", 1.72, 1.21], [368.6, null, null, null, 1.62, 1.16]]}}, "the_hardest_collision": {"about": "The step with the greatest force on the projectile, before anything had left. Its potential energy counts from the slab at rest and the projectile far away, and is a single point in each method on r²SCAN's structures. ", "fs": 93.2, "depth_Å": -1.92, "nearest_atom": "Pt", "distance_Å": 2.14, "r²SCAN_force_eV_per_Å": 12.6, "the_projectile's_kinetic_energy_eV": 2.96, "potential_energy_eV": {"r²SCAN": 3.15, "r²SCAN+rVV10": 2.83, "PBEsol": 2.61, "RPBE": 3.95}, "the_methods'_spread": "1.34 eV, which is 20% of the impact's energy"}, "starting_structure": {"about": "36 atoms at and beneath the first contact, relaxed in r²SCAN. All places are in Cartesian Å, with x and y from the aim, and z from the host's top. The line of flight crosses x = y = 0 at z = 2.00.", "cell": [[14.422, 2.776, 0.0], [-9.615, 11.102, 0.0], [0.0, 0.0, 23.0]], "atoms": ["Pt -0.57 0.39 0.00", "Pt -0.57 -2.39 0.00", "Pt -2.97 -1.00 0.00", "Pt -2.97 1.78 0.00", "Pt 1.83 -3.78 0.00", "Pt 4.24 0.39 0.00", "Pt 1.83 4.55 0.00", "Pt 1.83 -1.00 0.00", "Pt 1.83 1.78 0.00", "Pt -0.57 3.16 0.00", "Pt -2.97 -3.78 0.00", "Pt -0.57 -5.16 0.00", "Pt -5.38 0.39 0.00", "Pt 4.24 -2.39 0.00", "Pt -5.38 -2.39 0.00", "Pt -2.97 4.55 0.00", "Pt -1.37 -1.00 -2.33", "Pt 1.03 0.39 -2.33", "Pt -1.37 1.78 -2.33", "Pt 1.04 -2.38 -2.33", "Pt -3.77 0.39 -2.33", "Pt -1.37 -3.77 -2.33", "Pt -3.77 -2.39 -2.33", "Pt 1.04 3.17 -2.33", "Pt 3.44 -1.00 -2.33", "Pt 3.44 1.78 -2.33", "Pt -3.77 3.17 -2.33", "Pt -1.37 4.55 -2.33", "Pt 1.03 -5.16 -2.33", "Pt 3.44 -3.77 -2.33", "Pt 0.23 -0.99 -4.62", "Pt -2.17 0.39 -4.62", "Pt 0.23 1.78 -4.62", "Pt -2.17 -2.38 -4.62", "Pt 2.64 0.39 -4.62", "Pt 0.23 -3.77 -4.62"]}, "run_times": ["r²SCAN relaxation in VASP (140 atoms): 4,048 s on 32 vCPUs (AMD EPYC).", "single points of a free atom or molecule in VASP, in several spin states (r²SCAN) (1 atoms): 139 s on 16 vCPUs (AMD EPYC).", "a leg of a r²SCAN trajectory in VASP (141 atoms): 9,549 s on 32 vCPUs (AMD EPYC).", "single points in VASP (r²SCAN, r²SCAN+rVV10, PBEsol, RPBE), 2 runs (140 to 141 atoms): 1,139 to 1,230 s each on 32 vCPUs (Intel Xeon).", "single points of a free atom or molecule in VASP, in several spin states (r²SCAN, r²SCAN+rVV10, PBEsol, RPBE) (1 atoms): 111 s on 16 vCPUs (AMD EPYC).", "r²SCAN single point in VASP, with Bader's charges by critic2 (140 atoms): 1,088 s on 32 vCPUs (Intel Xeon)."]}